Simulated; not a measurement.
{"formula": "K2Mg3Cl8", "space_group": "C2/m", "property": "Bader charges", "method": {"name": "r²SCAN+rVV10, with Bader's analysis of the density", "program": "our DFT code", "known_error": "In our tests on over 100 crystals, our DFT code's and VASP's mean charges of an element differed by 0.01 e in the median, and by about 0.3 e at most, in perchlorates, where our DFT code's match a calculation with all the electrons."}, "notes": ["A Bader charge is not an oxidation state: in a salt it's usually smaller, and in an alloy it also counts how the atoms share the space.", "Our own script averages the atoms' charges, and gives any maximum of the density on a bond between two like atoms of a non-metal or metalloid to those atoms.", "The remaining notes are on the crystal's structure and ground state.", "The gap of a halide in r²SCAN+rVV10 is typically 25 to 35% too narrow, by our tests."], "structure": {"cell": {"a": 14.832, "b": 7.453, "c": 6.423, "beta": 107.76}, "sites": [["K", "4i", 0.2633, 0, 0.8323], ["Mg", "2a", 0, 0, 0], ["Mg", "4h", 0, 0.2611, 0.5], ["Cl", "4i", 0.0972, 0, 0.3998], ["Cl", "4i", 0.3939, 0, 0.5506], ["Cl", "8j", 0.0963, 0.2321, 0.8908]], "relaxed_in": "r²SCAN+rVV10", "starting_structure": "a calculated one from the Open Quantum Materials Database"}, "values": {"mean_charges_e": {"K": 0.87, "Mg": 1.74, "Cl": -0.87}, "mean_basin_volumes_Å3": {"K": 20.9, "Mg": 5.5, "Cl": 32.7}}, "ground_state": {"method": "r²SCAN+rVV10", "program": "our DFT code", "energy_above_hull_meV_per_atom": 23, "magnetic_order": "none"}, "notes_on_the_results": {"notes": ["The basins leave out 5% of the cell, where the density is under 0.001 electrons per bohr³."]}, "run_times": {"this_property": ["Our DFT code, r²SCAN+rVV10 single point with Bader charges (13 atoms, 120 k-points): 14 s on 16 vCPUs (Intel Xeon)."]}}